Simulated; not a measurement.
{"formula": "LaPdZn6", "space_group": "P4/mmm", "property": "Bader charges", "method": {"name": "r²SCAN, with Bader's analysis of the density", "program": "our DFT code", "known_error": "In our tests on over 100 crystals, our DFT code's and VASP's mean charges of an element differed by 0.01 e in the median, and by about 0.3 e at most, in perchlorates, where our DFT code's match a calculation with all the electrons."}, "notes": ["Sites are numbered by element in the order of the structure's list, and are given only where an element's atoms differ by 0.05 e or more.", "A Bader charge is not an oxidation state: in a salt it's usually smaller, and in an alloy it also counts how the atoms share the space.", "Our own script averages the atoms' charges, and gives any maximum of the density on a bond between two like atoms of a non-metal or metalloid to those atoms.", "Electrons between the atoms, as in an electride, count as an atom's unless the density has a maximum there."], "structure": {"cell": {"a": 4.385, "c": 7.659}, "sites": [["La", "1a", 0, 0, 0], ["Pd", "1b", 0, 0, 0.5], ["Zn", "2h", 0.5, 0.5, 0.1584], ["Zn", "4i", 0, 0.5, 0.3271]], "relaxed_in": "r²SCAN", "starting_structure": "a calculated one from the Alexandria database"}, "values": {"mean_charges_e": {"La": 1.48, "Pd": -0.8, "Zn": -0.11}, "charges_of_unlike_sites_e": {"Zn1": -0.42, "Zn2": 0.04}, "mean_basin_volumes_Å3": {"La": 23.2, "Pd": 20.3, "Zn": 17.3}}, "ground_state": {"method": "r²SCAN", "program": "our DFT code", "energy_above_hull_meV_per_atom": 102, "magnetic_order": "none"}, "run_times": {"this_property": ["Our DFT code, r²SCAN single point with Bader charges (8 atoms, 576 k-points): 35 s on 4 vCPUs (Intel Xeon)."]}}